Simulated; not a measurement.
{"formula": "Ca2Pt3AuAl4", "space_group": "P-4m2", "property": "optical response and colour of a metal", "method": {"name": "r²SCAN", "program": "dft", "known_error": "In our tests on 21 metals, its reflectance near 633 nm missed the measured one by 4 percentage points in the median, but by 19 to 28 in copper, TiN and AuAl₂, and in an earlier test by 38 in VN."}, "notes": ["The spectrum is that of independent particles, without local fields or spin–orbit coupling. The free electrons' damping isn't calculated, but taken as 0.1 eV. The transitions between bands are smeared by 0.1 eV, and their lifetimes, which would smooth peaks and dips, are left out.", "A reflectance is a flat surface's at normal incidence, and the colour is that of its mirror reflection in daylight. They and ε are means over polarisations. The film is free-standing and has that mean ε, and the sunlight is AM1.5G. The sphere is far smaller than the wavelength, and a value for a range is a mean over photon energy.", "The lowest plasmon is taken as the first energy at which ε₁ rises through zero with an ε₂ under 2, or under 5 if that zero is sharp. The strongest peak of energy loss can lie far higher. Over 8 eV ε₁ often grazes zero, so the plasmon can be many eV wide, and another zero could have counted. Its energy hasn't been tested against measurement."], "values": {"unscreened_plasma_energy_of_free_electrons_eV": 4.97, "least_unscreened_plasma_energy_over_polarisations_eV": 3.85, "polarisation_of_plasmon_and_onset": "across c", "lowest_plasmon_eV": 11.91, "interband_onset_eV": null, "reflectance_percent": {"450 nm": 65, "550 nm": 69, "633 nm": 72, "650 nm": 72}, "permittivity_at_633_nm": {"ε1": -14, "ε2": 13}, "interband_ε2": {"0.5 eV": 111, "0.75 eV": 71, "1 eV": 44, "1.25 eV": 27, "1.5 eV": 20, "2 eV": 12, "3 eV": 4.6, "5 eV": 6.0}, "plasmonic_quality_−ε1/ε2_at_633_nm": 1.1, "colour_CIELAB": {"L*": 87, "a*": 1, "b*": 4, "C*": 4}, "sunlight_absorbed_by_an_opaque_piece_percent": 27, "daylight_through_a_10_nm_film_percent": 34, "width_of_hyperbolic_range_eV": 0.0, "absorption_of_a_small_sphere_in_water_um2_per_um3": {"400 to 700 nm": 29, "700 to 1350 nm": 3.4}, "mean_interband_ε2_from_800_to_2500_nm": 50}, "structure": {"cell": {"a": 4.333, "c": 10.166}, "sites": [["Ca", "2g", 0, 0.5, 0.2476], ["Pt", "1a", 0, 0, 0], ["Pt", "2g", 0, 0.5, 0.629], ["Au", "1b", 0.5, 0.5, 0], ["Al", "1c", 0.5, 0.5, 0.5], ["Al", "1d", 0, 0, 0.5], ["Al", "2g", 0, 0.5, 0.871]], "relaxed_in": "r²SCAN", "starting_structure": "a calculated one from the Alexandria database"}, "ground_state": {"method": "r²SCAN", "program": "dft", "energy_above_hull_meV_per_atom": 41, "magnetic_order": "none"}, "notes_on_the_results": {"notes": ["The free electrons' plasma energy is 4.97 eV (5.4 across c and 3.8 along c). The plasmon is given for light polarised across c, where the crystal conducts best. That polarisation's ε₁ first rises through zero at 4.40 eV, but with an ε₂ of 5.2 that is too damped to count as a plasmon. The lowest zero that is sharp, or has little loss, is the plasmon at 11.91 eV.", "Up to 8 eV, the mean ε₂ of the transitions between bands has a local peak of 6.0 at 4.9 eV. For light polarised across c, the ε₂ of the transitions between bands is already over 1 at 0.3 eV, the lowest energy that is looked at, so no onset is given. A clear window, in which it stays under 1 just above the plasmon, is looked for only where the plasmon lies under 5 eV.", "At 633 nm, by axis, ε is −12 + 14i across c and −18 + 9.5i along c. Depending on the polarisation, it reflects 68% across c and 81% along c, a contrast of 13 points.", "Between 0.5 and 5 eV, a small sphere of it in water absorbs with its most prominent peak at 3.16 eV, where its cross-section for each volume is 82 μm² per μm³ and ε is −2.8 + 3.1i for the polarisation that absorbs most. The sphere's plasmon needs ε₁ near −3.5 and a small ε₂.", "From 3.74 eV to 4.39 eV, ε₁ is negative for one polarisation and positive for another, and that is the widest of several such stretches. But to count as hyperbolic it has to be larger in size than ε₂ in both, and no such range is 0.05 eV wide. Within that stretch it comes nearest at 4.16 eV, where ε is −0.45 + 5.0i across c and 0.50 + 5.5i along c."]}, "run_times": {"this_property": ["r²SCAN single point with independent-particle optics (10 atoms, 294 k-points, 147-point k-mesh for the optics, 139 bands, k·p interpolation between the k-points): 88 s on 4 vCPUs (AMD EPYC)."]}}